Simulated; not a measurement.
{"formula": "Sr2MnBr6", "space_group": "P2_1/c", "property": "orbital make-up of the electronic states", "method": {"name": "r²SCAN+U+rVV10 (U = 1.7 eV on Mn), with Löwdin's projections of the states", "program": "our DFT code", "known_error": "In our tests on eleven compounds of Cr to Ni, VASP's U, which acts on other orbitals than our DFT code's, gave the d states 1 to 9 points more of the valence edge, in one made the lowest empty state another band's, and moved the d states' centre up by up to 0.4 eV and the anion's p down by up to 0.6 in the five where those were compared, while another choice of orbitals often changes a share by 10 to 60% of itself."}, "notes": ["Our DFT code projects the states on free atoms' orbitals, made orthogonal by Löwdin's method, and our own script averages over energy, so counts and shares are approximate.", "A shell's centre is the mean energy of the middle 80% of its filled states, over all its element's atoms, and its marks are the means around their 10% and 90% points. Its count includes its share of the bonds, so a formally empty shell has one too.", "Energies are from the valence-band top, and states are counted down to −12 eV, or −17 for Br 4p. A shell may have gaps between its marks, so its centre is a mean and needn't be a level. Weight in a distant band can pull a mark far out, and the centre too.", "The U lowers the filled states of the shell that it acts on and raises the empty ones, so these figures depend on its size.", "The shares of the highest filled and the lowest empty state are means over any states that are degenerate with them. Those within 0.3 eV can differ, since a flatter band nearby can outweigh that state.", "The rest of the states lies in shells that aren't named, such as most elements' outer s, or in no orbital, as between the atoms. Most metals' empty p shells aren't projected on, so their neighbours' counts and shares take in part of that weight.", "The empty d shell of Sr is projected on for the shares, and not for the counts.", "The d shell of Sr is wide enough to take in part of the neighbours' states, so its weight in the filled states can be too high.", "These states are calculated without spin–orbit coupling, which would split Br 4p.", "The remaining notes are on the crystal's structure and ground state.", "In our tests on five chlorides and bromides, the gap in r²SCAN with a U was up to 1.5 eV too narrow.", "r²SCAN+U+rVV10 can choose the wrong magnetic order, or give one to a crystal that really has none."], "values": {"filled_shells": {"Mn 3d": {"electrons_per_atom": 5.2, "centre_eV": -3.16, "lower_mark_eV": -3.9, "upper_mark_eV": -1.0}, "Br 4p": {"electrons_per_atom": 5.7, "centre_eV": -1.94, "lower_mark_eV": -3.4, "upper_mark_eV": -0.8}}, "shares_within_0.3_eV_of_the_valence_band_top_percent": {"Br 4p": 75, "Mn 3d": 22, "Sr 4d": 1, "the rest": 1}, "shares_within_0.3_eV_of_the_conduction_band_bottom_percent": {"Mn 3d": 83, "Sr 4d": 7, "Br 4p": 3, "the rest": 7}, "shares_of_the_highest_filled_state_percent": {"Br 4p": 77, "Mn 3d": 22, "the rest": 1}, "shares_of_the_lowest_empty_state_percent": {"Mn 3d": 74, "Sr 4d": 15, "Br 4p": 2, "the rest": 9}}, "structure": {"cell": {"a": 6.834, "b": 7.881, "c": 11.893, "beta": 124.05}, "sites": [["Sr", "4e", 0.2878, 0.1105, 0.7466], ["Mn", "2a", 0, 0, 0], ["Br", "4e", 0.1347, 0.0288, 0.2549], ["Br", "4e", 0.2187, 0.6925, 0.0566], ["Br", "4e", 0.3862, 0.1714, 0.0583]], "relaxed_in": "r²SCAN+U+rVV10 (U = 1.7 eV on Mn)", "starting_structure": "a calculated one from the Alexandria database"}, "ground_state": {"method": "r²SCAN+U+rVV10", "program": "our DFT code", "energy_above_hull_meV_per_atom": 0, "magnetic_order": "antiferromagnetic"}, "run_times": {"this_property": ["Our DFT code, r²SCAN+U+rVV10 single point with density of states, 2 runs (18 atoms, 48 k-points, 336-point k-mesh for the density of states, spin-polarised): 87 s to 2.4 min each on 16 vCPUs (AMD EPYC).", "Of these, the runs added for the analysis of the shells (methods run: r²SCAN+U+rVV10) used 38 vCPU-minutes.", "Of these, the runs added for the analysis of the band edges (methods run: r²SCAN+U+rVV10) used 23 vCPU-minutes.", "A calculation may also rest on runs that weren't added for it."]}}